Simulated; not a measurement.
{"fragment": "SiH3N(C(CH3)(NCH3))(CH3)", "formula": "SiC4H12N2", "face": "Co(0001)", "about": "Part of a network of reactions for the thermal atomic layer deposition of Co on itself. The slab was cut from the crystal at rev-vdW-DF2's lattice (a = 2.478, c = 4.003 Å), and is 6.0 Å thick, with its lowest 50% of atoms held. It's a magnet in rev-vdW-DF2, with up to 1.7 μB on an atom, and the learned potentials that proposed its structures take no spin. In rev-vdW-DF2's tests of this slab with Cl, CO and an adatom, a finer k-mesh than the energies' moved an energy of adsorption by up to 0.02 eV (1.2%), a wider cell (where the site was the same) by 0.01 eV (0.7%), and more held layers by 0.02 eV (0.9%), where the percentages are of those energies' mean size. r²SCAN+rVV10 makes the clean slab a stronger magnet than rev-vdW-DF2 does (1.80 μB an atom against 1.67), and can stand apart on it: counted from CH₄ and H₂, it puts a C atom 0.67 eV higher, against at most 0.13 on the pure metals without spin.", "method": "Plane-wave PAW DFT. rev-vdW-DF2 made the structures and vibrations, from starts that learned potentials proposed, and r²SCAN+rVV10, optB88-vdW and RPBE are single points on those structures. optB88-vdW is close kin to rev-vdW-DF2, so their agreement shows little, and RPBE has no dispersion, so it binds large fragments too weakly. A star marks what is adsorbed. Each fragment is alone in its cell on a clean face, where a film that grows is crowded and rough. Energies are electronic, with no zero-point energy unless they say so. The slab is Co64, with its lowest 32 atoms held, in a cell of 0.85 nm² by 27.5 Å, with a dipole correction. Its k-mesh is 2×2 shifted for structures and 3×3 shifted for energies, which are extrapolated from a Gaussian smearing of 0.2 eV. Each energy had a search for lower electronic states. rev-vdW-DF2's also tested for a magnet, and the other methods have spin only where it found one. Free molecules and solids were relaxed in rev-vdW-DF2 too, in cells and meshes of their own, and each method has one cutoff for them and the slab. Atoms count as bonded within 1.22 times the sum of their covalent radii plus 0.1 Å, and hollows of different stacking aren't told apart. Wavenumbers are with the slab held still, so by the reduced mass the stretch of a bond to one of its atoms is too low, by up to about half where that atom is much the lighter.", "search": "The learned potential PET-MAD relaxed 112 starts, which were made by bringing the free molecule down onto the face, so a form that lies behind a barrier isn't among them. It then tried 96 changes to the lowest. Another learned potential relaxed 144 more starts. DFT relaxed 5 of the proposed structures.", "known_errors": ["Against 9 binding energies of H, O and small molecules on Ru, Rh and Ir, derived from measurements, the mean absolute error was 0.33 eV (29% of the mean size) in rev-vdW-DF2, 0.49 (43%) in r²SCAN+rVV10, 0.33 (29%) in optB88-vdW and 0.29 (25%) in RPBE. In rev-vdW-DF2, all of them were too strong. RPBE's error is mostly that of NH₃ and two alkanes, which it binds too weakly or not at all. In rev-vdW-DF2, 7 differences between them of over 0.2 eV (0.61 on average) were 25% off, and 100% had the right sign. So rev-vdW-DF2 missed our pass mark (0.2 eV and 25%, with differences under 50% off and 85% right in sign). Trends between faces are barely tested. No measured case had a halogen, a precursor or a large ligand, or was on Mo or a compound.", "A random 75 early fragments were searched again, about three times as hard and from another seed. In rev-vdW-DF2 that found a state over 0.1 eV lower (3% of a mean formation energy) in 6 of them, by at most 0.8 eV. The larger ones among them had had about 50 to 65 starts on PET-MAD, where later ones have 112."], "first_starts_that_became_something_else_on_PET-MAD": {"SiHN(C(CH3)(NCH3))(CH3)* + 2 H*": 52, "[CH3][N]1[SiH]2[N]([CH3])[C]12[CH3]* + 2 H*": 30, "[CH3][N]1[Si]2[N]([CH3])[C]12[CH3]* + 3 H*": 19, "SiN(C(CH3)(NCH3))(CH3)* + 3 H*": 6, "others": 3}, "outcome": "No minimum was found in which it stays whole. In rev-vdW-DF2 the lowest of its starts relaxed to [CH3][N]1[SiH]2[N]([CH3])[C]12[CH3]* + 2 H*.", "run_times": ["a search for a fragment's poses with the learned potential PET-MAD (83 atoms): 3,374 s on 16 vCPUs (Intel Xeon).", "relaxations with a learned potential, and not DFT (83 atoms): 38 s on one shared H100.", "rev-vdW-DF2 relaxation of a slab, 6 runs (64 to 83 atoms): 82 to 1,874 s each on 16 vCPUs (AMD EPYC, Intel Xeon).", "rev-vdW-DF2 single point on a slab, with a search for lower electronic states, 2 runs (64 atoms): 202 to 260 s each on 16 vCPUs (AMD EPYC).", "r²SCAN+rVV10 single point on a slab, with a search for lower electronic states (64 atoms): 370 s on 16 vCPUs (Intel Xeon).", "optB88-vdW single point on a slab, with a search for lower electronic states (64 atoms): 180 s on 16 vCPUs (AMD EPYC).", "RPBE single point on a slab, with a search for lower electronic states (64 atoms): 527 s on 16 vCPUs (Intel Xeon)."]}